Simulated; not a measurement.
{"formula": "Mn3TiSb2(PO4)6", "space_group": "P1", "property": "relaxed structure and formation energy", "method": {"name": "r²SCAN+U (U = 1.7 eV on Mn and 1.4 eV on Ti)", "program": "dft", "known_error": "On oxides and halides with a U in our tests, it missed measured formation enthalpies by 0.03 eV per atom and volumes by 1% on average. Its competing phases and elements may have used any of our builds. Put on one zero, their energies agreed within 0.13 meV per atom in nine of ten, but about one magnetic run in fifty ended in another state."}, "notes": ["DFT took every step of the relaxation. No distortion of lower symmetry was looked for, except any that an order of spins or orbitals brings, so the crystal may be unstable against one.", "The values with spin–orbit coupling rest on a further run, with no atom moved and the spins started along c. All the others leave it out.", "The hull is built from a list of measured and predicted phases of these elements, in the same method. Most of those were relaxed by a learned potential and then loosely by DFT, which in a few left the potential's cell as it was.", "The energies of the metals with a U, and of O₂, F₂ and Cl₂, each have a shift that is fitted to measured formation enthalpies.", "A label such as Mn1 counts that element's sites, in the structure's order.", "The formation energy is relative to Mn's fitted energy, Ti's fitted energy, rhombohedral Sb, black P (measured enthalpies usually start from red P or else from white P, which lies higher) and O₂'s fitted energy.", "In our tests on oxides, the gap in r²SCAN with a U missed measured ones by 0.5 eV on average, and was about as often too wide as too narrow.", "r²SCAN+U can choose the wrong magnetic order, or give one to a crystal that really has none.", "With a U, an order of the d orbitals can distort a crystal far more than it really does."], "caution": "Some of these results are doubtful; see the notes after them.", "structure": {"cell": {"a": 8.291, "b": 8.374, "c": 8.959, "alpha": 91.2, "beta": 116.15, "gamma": 118.79}, "sites": [["Mn", "1a", 0, 0, 0], ["Mn", "1a", 0.0623, 0.5074, 0.5502], ["Mn", "1a", 0.7514, 0.7972, 0.5399], ["Ti", "1a", 0.6397, 0.303, 0.9305], ["Sb", "1a", 0.289, 0.1243, 0.4151], ["Sb", "1a", 0.415, 0.6776, 0.0681], ["P", "1a", 0.1403, 0.3963, 0.2451], ["P", "1a", 0.1589, 0.2208, 0.7443], ["P", "1a", 0.5436, 0.8964, 0.7548], ["P", "1a", 0.5743, 0.1175, 0.2395], ["P", "1a", 0.8759, 0.6861, 0.2619], ["P", "1a", 0.9381, 0.6341, 0.811], ["O", "1a", 0.0061, 0.8899, 0.2398], ["O", "1a", 0.0212, 0.0479, 0.5858], ["O", "1a", 0.0497, 0.6671, 0.4011], ["O", "1a", 0.0989, 0.3699, 0.7141], ["O", "1a", 0.1466, 0.1763, 0.9058], ["O", "1a", 0.1609, 0.7095, 0.969], ["O", "1a", 0.1626, 0.2203, 0.2086], ["O", "1a", 0.1832, 0.4127, 0.4283], ["O", "1a", 0.3252, 0.5733, 0.2429], ["O", "1a", 0.3373, 0.721, 0.7289], ["O", "1a", 0.3711, 0.0594, 0.2525], ["O", "1a", 0.3945, 0.311, 0.7916], ["O", "1a", 0.5244, 0.0725, 0.7627], ["O", "1a", 0.5269, 0.1557, 0.064], ["O", "1a", 0.59, 0.9397, 0.2392], ["O", "1a", 0.5935, 0.8768, 0.615], ["O", "1a", 0.7191, 0.6852, 0.3085], ["O", "1a", 0.7193, 0.9327, 0.9417], ["O", "1a", 0.7515, 0.5475, 0.084], ["O", "1a", 0.7684, 0.2864, 0.392], ["O", "1a", 0.7712, 0.4409, 0.806], ["O", "1a", 0.8805, 0.7831, 0.8298], ["O", "1a", 0.9181, 0.6222, 0.6343], ["O", "1a", 0.9234, 0.3406, 0.0993]], "relaxed_in": "r²SCAN+U (U = 1.7 eV on Mn and 1.4 eV on Ti)", "before_relaxation": {"source": "a calculated one from the Materials Project", "space_group": "R3", "cell": {"a": 8.729, "c": 21.892}, "sites": [["Mn", "3a", 0, 0, 0], ["Mn", "3a", 0, 0, 0.1955], ["Mn", "3a", 0, 0, 0.4937], ["Ti", "3a", 0, 0, 0.6998], ["Sb", "3a", 0, 0, 0.3472], ["Sb", "3a", 0, 0, 0.8571], ["P", "9b", 0.0013, 0.7113, 0.5956], ["P", "9b", 0.0375, 0.3696, 0.7622], ["O", "9b", 0.0049, 0.8035, 0.5361], ["O", "9b", 0.0101, 0.2051, 0.037], ["O", "9b", 0.0112, 0.8197, 0.6528], ["O", "9b", 0.0126, 0.1787, 0.7601], ["O", "9b", 0.023, 0.8312, 0.2691], ["O", "9b", 0.1326, 0.4543, 0.8216], ["O", "9b", 0.1647, 0.4877, 0.0934], ["O", "9b", 0.1705, 0.6872, 0.5941]]}}, "values": {"formation_energy_eV_per_atom": -2.337, "energy_above_hull_meV_per_atom": 68, "band_gap_eV": 0.8, "gap_is_direct": true, "least_direct_gap_eV": 0.8, "density_g_per_cm3": 3.65, "volume_Å3_per_atom": 12.98, "magnetic_order": "ferrimagnetic", "kind_of_order_is_decided_in_this_method": true, "net_moment_μB_per_formula_unit": 3.0, "formation_energy_with_spin_orbit_eV_per_atom": -2.335, "band_gap_with_spin_orbit_eV": 0.8, "dimensions_of_bonding": 3, "is_polar": true, "nearest_neighbours_Å": {"P–O": 1.5, "Mn–O": 1.85, "Ti–O": 1.9, "Sb–O": 2.0}, "neighbours": {"Mn1": "6 O (4 at 1.85 to 1.99, 1 at 2.34 and 1 at 2.68 Å)", "Mn2": "6 O at 1.89 to 2.19 Å [MnO₆ octahedron, uneven bonds, angles 82 to 97°]", "Mn3": "6 O (3 at 2.05 to 2.11, 2 at 2.36 to 2.40 and 1 at 2.86 Å) [1 more O at 2.99 Å]", "Ti": "6 O at 1.90 to 2.01 Å [TiO₆ octahedron, angles 85 to 98°]", "Sb1": "3 O (1 at 2.00, 1 at 2.02 and 1 at 2.08 Å) [distorted SbO₃ trigonal pyramid]", "Sb2": "5 O (3 at 2.03 to 2.06, 1 at 2.46 and 1 at 2.89 Å) [2 more O at 3.06 to 3.10 Å]", "P1, P2, P3, P4, P5 and P6": "4 O at 1.50 to 1.62 Å", "O1": "1 P at 1.60 Å, 1 Sb at 2.00 Å (P–O–Sb 129°) and 1 Mn at 2.34 Å", "O2, O3, O4, O5, O16, O18 and O20": "1 P at 1.50 to 1.56 Å and 1 Mn at 1.89 to 2.05 Å (P–O–Mn 123 to 163°)", "O6 and O15": "1 P at 1.53 to 1.56 Å and 1 Sb at 2.03 to 2.05 Å (P–O–Sb 135 to 144°)", "O7": "1 P at 1.62 Å, 1 Mn at 1.99 Å and 1 Sb at 2.08 Å", "O8": "1 P at 1.51 Å and 1 Mn at 2.13 Å (P–O–Mn 129°)", "O9 and O11": "1 P at 1.54 to 1.57 Å, 1 Sb at 2.02 to 2.06 Å (P–O–Sb 139 to 141°) and 1 Mn at 2.68 to 2.86 Å", "O10": "1 P at 1.53 Å, 1 Mn at 1.92 Å (P–O–Mn 142°) and 1 Sb at 2.89 Å", "O12, O13, O14, O19, O21 and O24": "1 P at 1.50 to 1.56 Å and 1 Ti at 1.90 to 2.01 Å (P–O–Ti 140 to 170°)", "O17": "1 P at 1.53 Å, 1 Mn at 2.11 Å (P–O–Mn 134°) and 1 Sb at 2.46 Å", "O22": "1 P at 1.57 Å and 2 Mn at 1.85 and 2.36 Å", "O23": "1 P at 1.51 Å and 2 Mn at 2.19 and 2.40 Å"}, "shortest_distances_of_other_pairs_Å": {"Mn–P": 3.0, "Mn–Sb": 3.2, "Mn–Mn": 3.6, "Ti–Sb": 3.96}, "lowest_mixture_of_other_formulas": [{"formula": "Mn2P2O7", "space_group": "C2/m", "share_of_atoms": 0.407, "formation_energy_eV_per_atom": -2.459}, {"formula": "TiSb(PO4)3", "space_group": "R3c", "share_of_atoms": 0.262, "formation_energy_eV_per_atom": -2.468, "structure_is_from": "the Materials Project"}, {"formula": "SbPO4", "space_group": "P2_1/m", "share_of_atoms": 0.167, "formation_energy_eV_per_atom": -2.124, "structure_is_from": "the Materials Project"}, {"formula": "MnTi4(PO4)6", "space_group": "R-3", "share_of_atoms": 0.108, "formation_energy_eV_per_atom": -2.8, "structure_is_from": "the Materials Project"}, {"formula": "MnSb2O6", "space_group": "P321", "share_of_atoms": 0.056, "formation_energy_eV_per_atom": -1.791, "structure_is_from": "the Materials Project"}], "energy_above_that_mixture_meV_per_atom": 68}, "notes_on_the_results": {"notes": ["The crystal's relaxation began in space group R3 with 36 atoms in the primitive cell, and didn't keep that symmetry.", "Through its 6 O, Mn1 shares a face with 1 Sb, and corners with 1 Mn (Mn–O–Mn 117°) and 6 P. Through its 6 O, Mn2 shares corners with 1 Mn (Mn–O–Mn 138°), 1 Sb and 6 P. Through its 6 O, Mn3 shares edges with 1 Sb and 1 P, and corners with 2 Mn (Mn–O–Mn 117 to 138°) and 4 P. Through its 6 O, Ti shares corners with 6 P. Through its 3 O, Sb1 shares a face with 1 Mn, and corners with 3 P. Through its 5 O, Sb2 shares an edge with 1 Mn, and corners with 1 Mn and 5 P. Through its 4 O, each P shares an edge with 0 to 1 Mn, and corners with 2 to 3 Mn, 1 Ti and 0 to 2 Sb.", "Started from a learned potential's guess instead, DFT ends with 28 of the 36 atoms over 0.15 Å from the places that are given, by up to 2.02 Å for O, in a cell that is strained by up to 2%. That is 533 meV higher for all 36 atoms together, or 15 meV per atom.", "No other structure of this formula was found to lie lower.", "Occupations of the d shells' natural orbitals, out of 1 for each spin, with U = 1.7 eV on Mn and 1.4 eV on Ti: Mn1, majority 1.00, 0.99 × 3, 0.45 and minority 0.21, 0.13, 0.09, 0.07, 0.06; Mn3, majority 1.00 × 2, 0.99 × 2, 0.98 and minority 0.08, 0.05, 0.04, 0.03, 0.02; Mn2, majority 0.99 × 3, 0.97, 0.40 and minority 0.22, 0.14, 0.08, 0.06 × 2; Ti, 0.27 × 2, 0.17, 0.16, 0.15 in both spins.", "The electrons with a U may settle in several states, and this is the lowest that a search found in this cell. The orbitals with a U have less symmetry than the starting structure, and the atoms were free to follow.", "The band gap is direct, at a point near k = (0.25, 0.26, 0.23). Both edges of the gap belong to the majority spin. Here k is in the reciprocal axes of the conventional cell."]}, "run_times": {"relaxation_and_ground_state": ["The learned potential PET-OMat, first guess at the structure, which DFT may not use (36 atoms): 14 s on 4 vCPUs (AMD EPYC).", "r²SCAN+U single point, 77 runs (spin-polarised): from 8 s (36 atoms, 25 k-points) to 1.9 min (72 atoms, 24 k-points, light settings) on 16 vCPUs, summing to 56 min.", "r²SCAN+U search for the lowest filling of the orbitals, 3 runs (36 atoms, spin-polarised, light settings): from 56 s (8 k-points) to 8.7 min (9 k-points) on 4 vCPUs (AMD EPYC), summing to 17 min.", "r²SCAN+U search for the lowest filling of the orbitals (36 atoms, 8 k-points, spin-polarised, light settings): 45 s on 16 vCPUs (AMD EPYC).", "r²SCAN+U relaxation, 10 runs (spin-polarised): from 46 s (36 atoms, 50 k-points, 9 steps) to 2.5 min (72 atoms, 24 k-points, 10 steps) on 16 vCPUs, summing to 15 min.", "r²SCAN+U single point with band energies, 4 runs (36 atoms, spin-polarised): from 28 s (3×3×3 k-mesh, bands at 23 k-points) to 2.7 min (80 k-points, bands at 197 k-points) on 16 vCPUs (AMD EPYC), summing to 5.5 min.", "r²SCAN+U+SOC single point with band energies (36 atoms, 3×3×3 k-mesh, bands at 23 k-points): 67 s on 16 vCPUs (AMD EPYC).", "Together these used 22 vCPU-hours."]}}